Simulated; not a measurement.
{"material": "Tl(0001) on CoSi(110) (FeSi structure)", "family": "metal films on silicides and a germanide", "design": {"metal": "Tl(0001)", "substrate": "CoSi(110)"}, "interface": "Tl(0001) on CoSi(110) (FeSi structure)", "metal_structure": "hcp", "model": "A clean film on a clean face, at 0 K. It is strained to a common cell with at least six of its atoms to a layer, and never to a smaller one or a multiple of that, even where the two lattices match, so it usually meets the face at many different sites. The work of adhesion is the work to part them, or twice the metal's surface energy if that is less. The contact angle follows from it by the Young–Dupré equation.", "method": "r²SCAN+rVV10 with PAW at 450 eV, in the DFT code. The learned potential PET-MAD searched for the face's reconstruction and the film's placing, and DFT relaxed the lowest that it found, with the ceramic's lower half held and the film's outer layers rigid. There is no dipole correction. Each material's crystal and surface energy, and an insulator's band edges, were calculated once beforehand, and aren't among this design's timed runs.", "check_against_measurements": {"summary": "No measurement of wetting was found for these crystals, so the values are unchecked. On insulating oxides and halides, the same method's changes were 0.73 J/m² off, against 0.84 for predicting none.", "properties": {}}, "work_of_adhesion_J_per_m2": 0.94, "work_to_part_J_per_m2": 1.29, "work_to_part_before_sides_relax_J_per_m2": 1.54, "work_to_part_by_PET_MAD_J_per_m2": 1.07, "given_back_as_sides_relax_J_per_m2": {"film": 0.22, "ceramic": 0.02}, "contact_angle_degrees": 0, "metal_surface_energy_J_per_m2": 0.47, "ceramic_surface_energy_mean_of_both_faces_J_per_m2": 2.45, "first_layer_above_highest_ceramic_atom_angstrom": 1.9, "first_layer_to_nearest_ceramic_atom": {"Tl–Si": {"least_angstrom": 2.83, "mean_angstrom": 2.95, "film_atoms": 10, "film_atoms_near_the_least": 10, "near_means_within_angstrom": 0.35}, "Tl–Co": {"least_angstrom": 2.74, "mean_angstrom": 3.05, "film_atoms": 10, "film_atoms_near_the_least": 6, "near_means_within_angstrom": 0.35}}, "in_the_top_angstrom_of_a_cell_of_the_bare_face": "2 Si and 1 Co", "area_angstrom2": 108.3, "film_principal_strains": [0.024, 0.0033], "angle_as_laid_between_film_shortest_in_plane_bond_and_face_shortest_repeat_degrees": 0.0, "k_mesh": [4, 2, 1], "crystals": ["CoSi is indexed in P213, with a = 4.376 Å, as DFT relaxed it. It started from the Crystallography Open Database's entry 1010036, which PET-MAD relaxed first."], "structure_relaxed_by_PET_MAD": {"cell_angstrom": [[-6.188, 0.0, 0.0], [0.0, -17.503, 0.0], [0.0, 0.0, 30.353]], "elements": ["Si", "Si", "Si", "Si", "Co", "Co", "Co", "Co", "Si", "Si", "Si", "Si", "Co", "Co", "Co", "Co", "Co", "Co", "Co", "Co", "Co", "Co", "Co", "Co", "Si", "Si", "Si", "Si", "Si", "Si", "Si", "Si", "Si", "Si", "Si", "Si", "Co", "Co", "Co", "Co", "Si", "Si", "Si", "Si", "Co", "Co", "Co", "Co", "Co", "Co", "Co", "Co", "Co", "Co", "Co", "Co", "Si", "Si", "Si", "Si", "Si", "Si", "Si", "Si", "Si", "Si", "Si", "Si", "Co", "Co", "Co", "Co", "Si", "Si", "Si", "Si", "Co", "Co", "Co", "Co", "Co", "Co", "Co", "Co", "Co", "Co", "Co", "Co", "Si", "Si", "Si", "Si", "Si", "Si", "Si", "Si", "Tl", "Tl", "Tl", "Tl", "Tl", "Tl", "Tl", "Tl", "Tl", "Tl", "Tl", "Tl", "Tl", "Tl", "Tl", "Tl", "Tl", "Tl", "Tl", "Tl", "Tl", "Tl", "Tl", "Tl", "Tl", "Tl", "Tl", "Tl", "Tl", "Tl", "Tl", "Tl", "Tl", "Tl", "Tl", "Tl", "Tl", "Tl", "Tl", "Tl"], "positions_angstrom": [[-2.959, -10.471, 5.5], [-2.959, -6.095, 5.5], [-2.959, -1.719, 5.5], [-2.959, -14.846, 5.5], [-2.418, -12.638, 6.094], [-2.418, -8.262, 6.094], [-2.418, -3.887, 6.094], [-2.418, -17.014, 6.094], [-0.535, -11.386, 6.042], [-0.535, -7.01, 6.042], [-0.535, -2.634, 6.042], [-0.535, -15.761, 6.042], [-0.067, -9.242, 6.728], [-0.067, -4.866, 6.728], [-0.067, -0.49, 6.728], [-0.067, -13.617, 6.728], [-4.607, -11.379, 6.892], [-4.607, -7.004, 6.892], [-4.607, -2.628, 6.892], [-4.607, -15.755, 6.892], [-2.205, -10.463, 7.656], [-2.205, -6.088, 7.656], [-2.205, -1.712, 7.656], [-2.205, -14.839, 7.656], [-4.101, -9.143, 7.426], [-4.101, -4.767, 7.426], [-4.101, -0.392, 7.426], [-4.101, -13.519, 7.426], [-1.541, -12.705, 8.167], [-1.541, -8.329, 8.167], [-1.541, -3.953, 8.167], [-1.541, -17.08, 8.167], [-6.16, -10.527, 8.536], [-6.16, -6.151, 8.536], [-6.16, -1.776, 8.536], [-6.16, -14.903, 8.536], [-5.522, -12.655, 9.136], [-5.522, -8.279, 9.136], [-5.522, -3.904, 9.136], [-5.522, -17.031, 9.136], [-3.682, -11.343, 9.112], [-3.682, -6.968, 9.112], [-3.682, -2.592, 9.112], [-3.682, -15.719, 9.112], [-3.094, -9.207, 9.768], [-3.094, -4.831, 9.768], [-3.094, -0.456, 9.768], [-3.094, -13.583, 9.768], [-1.536, -11.398, 10.03], [-1.537, -7.02, 10.03], [-1.537, -2.644, 10.03], [-1.534, -15.771, 10.028], [-5.302, -10.466, 10.668], [-5.306, -6.089, 10.668], [-5.301, -1.716, 10.664], [-5.298, -14.842, 10.667], [-0.96, -9.158, 10.674], [-0.964, -4.779, 10.682], [-0.957, -0.403, 10.678], [-0.956, -13.532, 10.678], [-4.655, -12.706, 11.259], [-4.66, -8.333, 11.257], [-4.664, -3.96, 11.255], [-4.658, -17.085, 11.255], [-3.091, -10.527, 11.631], [-3.098, -6.147, 11.631], [-3.086, -1.766, 11.631], [-3.091, -14.899, 11.625], [-2.426, -12.657, 12.166], [-2.435, -8.284, 12.156], [-2.441, -3.902, 12.166], [-2.426, -17.027, 12.163], [-0.533, -11.336, 12.343], [-0.547, -6.956, 12.329], [-0.549, -2.581, 12.325], [-0.532, -15.706, 12.334], [-0.012, -9.196, 12.889], [-0.035, -4.816, 12.905], [-0.014, -0.443, 12.888], [-0.003, -13.568, 12.887], [-4.582, -11.419, 13.091], [-4.596, -7.041, 13.086], [-4.597, -2.666, 13.075], [-4.586, -15.799, 13.085], [-2.198, -10.452, 13.732], [-2.218, -6.081, 13.73], [-2.196, -1.694, 13.74], [-2.196, -14.821, 13.717], [-4.077, -9.184, 13.716], [-4.098, -4.812, 13.722], [-4.062, -0.44, 13.695], [-4.072, -13.57, 13.722], [-1.59, -12.669, 14.272], [-1.619, -8.279, 14.255], [-1.68, -3.91, 14.286], [-1.612, -17.023, 14.273], [-9.24, -11.142, 16.331], [-6.135, -9.809, 16.01], [-8.714, -14.88, 16.463], [-5.708, -13.111, 16.249], [-8.786, -18.473, 16.628], [-5.463, -16.408, 15.937], [-9.422, -21.762, 16.74], [-5.793, -19.845, 15.663], [-9.626, -25.072, 16.38], [-6.3, -23.555, 15.842], [-6.048, -11.277, 19.315], [-9.134, -9.527, 19.315], [-6.006, -14.846, 19.277], [-9.097, -13.002, 19.272], [-5.998, -18.325, 19.04], [-9.113, -16.513, 19.376], [-6.132, -21.776, 19.121], [-9.165, -20.018, 19.524], [-6.086, -25.261, 19.173], [-9.153, -23.587, 19.454], [-10.284, -11.261, 22.095], [-7.19, -9.51, 22.095], [-10.284, -14.761, 22.095], [-7.19, -13.011, 22.095], [-10.284, -18.262, 22.095], [-7.19, -16.512, 22.095], [-10.284, -21.762, 22.095], [-7.19, -20.012, 22.095], [-10.284, -25.263, 22.095], [-7.19, -23.512, 22.095], [-6.158, -11.261, 24.853], [-9.253, -9.51, 24.853], [-6.158, -14.761, 24.853], [-9.253, -13.011, 24.853], [-6.158, -18.262, 24.853], [-9.253, -16.512, 24.853], [-6.158, -21.762, 24.853], [-9.253, -20.012, 24.853], [-6.158, -25.263, 24.853], [-9.253, -23.512, 24.853]]}, "structure_relaxed_by_DFT": {"cell_angstrom": [[-6.188, 0.0, 0.0], [0.0, -17.503, 0.0], [0.0, 0.0, 30.353]], "elements": ["Si", "Si", "Si", "Si", "Co", "Co", "Co", "Co", "Si", "Si", "Si", "Si", "Co", "Co", "Co", "Co", "Co", "Co", "Co", "Co", "Co", "Co", "Co", "Co", "Si", "Si", "Si", "Si", "Si", "Si", "Si", "Si", "Si", "Si", "Si", "Si", "Co", "Co", "Co", "Co", "Si", "Si", "Si", "Si", "Co", "Co", "Co", "Co", "Co", "Co", "Co", "Co", "Co", "Co", "Co", "Co", "Si", "Si", "Si", "Si", "Si", "Si", "Si", "Si", "Si", "Si", "Si", "Si", "Co", "Co", "Co", "Co", "Si", "Si", "Si", "Si", "Co", "Co", "Co", "Co", "Co", "Co", "Co", "Co", "Co", "Co", "Co", "Co", "Si", "Si", "Si", "Si", "Si", "Si", "Si", "Si", "Tl", "Tl", "Tl", "Tl", "Tl", "Tl", "Tl", "Tl", "Tl", "Tl", "Tl", "Tl", "Tl", "Tl", "Tl", "Tl", "Tl", "Tl", "Tl", "Tl", "Tl", "Tl", "Tl", "Tl", "Tl", "Tl", "Tl", "Tl", "Tl", "Tl", "Tl", "Tl", "Tl", "Tl", "Tl", "Tl", "Tl", "Tl", "Tl", "Tl"], "positions_angstrom": [[-2.959, -10.471, 5.5], [-2.959, -6.095, 5.5], [-2.959, -1.719, 5.5], [-2.959, -14.846, 5.5], [-2.418, -12.638, 6.094], [-2.418, -8.262, 6.094], [-2.418, -3.887, 6.094], [-2.418, -17.014, 6.094], [-0.535, -11.386, 6.042], [-0.535, -7.01, 6.042], [-0.535, -2.634, 6.042], [-0.535, -15.761, 6.042], [-0.067, -9.242, 6.728], [-0.067, -4.866, 6.728], [-0.067, -0.49, 6.728], [-0.067, -13.617, 6.728], [-4.607, -11.379, 6.892], [-4.607, -7.004, 6.892], [-4.607, -2.628, 6.892], [-4.607, -15.755, 6.892], [-2.205, -10.463, 7.656], [-2.205, -6.088, 7.656], [-2.205, -1.712, 7.656], [-2.205, -14.839, 7.656], [-4.101, -9.143, 7.426], [-4.101, -4.767, 7.426], [-4.101, -0.392, 7.426], [-4.101, -13.519, 7.426], [-1.541, -12.705, 8.167], [-1.541, -8.329, 8.167], [-1.541, -3.953, 8.167], [-1.541, -17.08, 8.167], [-6.16, -10.527, 8.536], [-6.16, -6.151, 8.536], [-6.16, -1.776, 8.536], [-6.16, -14.903, 8.536], [-5.522, -12.655, 9.136], [-5.522, -8.279, 9.136], [-5.522, -3.904, 9.136], [-5.522, -17.031, 9.136], [-3.682, -11.343, 9.112], [-3.682, -6.968, 9.112], [-3.682, -2.592, 9.112], [-3.682, -15.719, 9.112], [-3.094, -9.207, 9.768], [-3.094, -4.831, 9.768], [-3.094, -0.456, 9.768], [-3.094, -13.583, 9.768], [-1.54, -11.389, 10.044], [-1.541, -7.012, 10.05], [-1.537, -2.638, 10.047], [-1.538, -15.765, 10.042], [-5.302, -10.468, 10.669], [-5.306, -6.09, 10.672], [-5.303, -1.719, 10.668], [-5.301, -14.842, 10.668], [-0.964, -9.153, 10.678], [-0.968, -4.776, 10.689], [-0.963, -0.401, 10.68], [-0.963, -13.528, 10.677], [-4.66, -12.708, 11.252], [-4.664, -8.331, 11.254], [-4.67, -3.961, 11.258], [-4.663, -17.085, 11.249], [-3.101, -10.527, 11.626], [-3.105, -6.149, 11.636], [-3.102, -1.776, 11.625], [-3.103, -14.9, 11.618], [-2.445, -12.656, 12.162], [-2.456, -8.286, 12.162], [-2.463, -3.906, 12.172], [-2.45, -17.024, 12.16], [-0.539, -11.337, 12.326], [-0.55, -6.957, 12.33], [-0.548, -2.583, 12.32], [-0.54, -15.702, 12.318], [-0.019, -9.2, 12.893], [-0.05, -4.813, 12.925], [-0.019, -0.437, 12.904], [-0.012, -13.568, 12.901], [-4.58, -11.446, 13.096], [-4.594, -7.064, 13.107], [-4.594, -2.697, 13.106], [-4.587, -15.823, 13.096], [-2.209, -10.463, 13.72], [-2.225, -6.093, 13.749], [-2.198, -1.694, 13.718], [-2.213, -14.826, 13.701], [-4.103, -9.211, 13.723], [-4.126, -4.838, 13.745], [-4.076, -0.456, 13.694], [-4.092, -13.588, 13.73], [-1.606, -12.673, 14.274], [-1.612, -8.296, 14.256], [-1.705, -3.889, 14.292], [-1.608, -17.011, 14.275], [-9.31, -11.09, 16.262], [-6.199, -9.753, 16.082], [-8.59, -14.89, 16.433], [-5.679, -13.086, 16.191], [-8.706, -18.524, 16.566], [-5.393, -16.382, 15.892], [-9.492, -21.748, 16.723], [-5.773, -19.829, 15.655], [-9.813, -24.944, 16.188], [-6.478, -23.487, 15.921], [-6.14, -11.294, 19.212], [-9.229, -9.496, 19.138], [-6.042, -14.84, 19.122], [-9.245, -12.986, 19.129], [-5.984, -18.308, 18.887], [-9.19, -16.515, 19.245], [-6.169, -21.756, 18.962], [-9.194, -20.022, 19.402], [-6.149, -25.282, 19.121], [-9.166, -23.623, 19.295], [-10.242, -11.283, 21.886], [-7.148, -9.532, 21.886], [-10.242, -14.783, 21.886], [-7.148, -13.033, 21.886], [-10.242, -18.284, 21.886], [-7.148, -16.533, 21.886], [-10.242, -21.784, 21.886], [-7.148, -20.034, 21.886], [-10.242, -25.285, 21.886], [-7.148, -23.534, 21.886], [-6.117, -11.283, 24.644], [-9.211, -9.532, 24.644], [-6.117, -14.783, 24.644], [-9.211, -13.033, 24.644], [-6.117, -18.284, 24.644], [-9.211, -16.533, 24.644], [-6.117, -21.784, 24.644], [-9.211, -20.034, 24.644], [-6.117, -25.285, 24.644], [-9.211, -23.534, 24.644]]}, "work_of_adhesion_is_capped": "The calculated work to part is larger than the metal's own work of cohesion, so the work of adhesion is the latter. The work to part is the interface's, and a margin of under about 0.1 J/m² doesn't settle which would break first.", "run_times": ["search of a film's placings with PET-MAD (136 atoms): 89 s on 16 vCPUs (AMD EPYC).", "r²SCAN+rVV10 relaxation of a slab, 5 runs (40 to 136 atoms): 81 to 511 s each on 16 vCPUs (AMD EPYC, Intel Xeon)."]}